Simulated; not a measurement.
{"series": "Ions by the loss of Cl from TaCl₄₋ₙBrₙ, in the gas", "what_changes": "the number of Cl ligands that Br replaces, n", "about": "These values are gathered from the members' own records, and the series may have further members that aren't given here. A pair of members is compared in the methods that have both. The methods disagree on it if two put it in opposite orders, each by more than any stated margin, and it's otherwise too close to tell if one is within that margin. Signs are counted likewise. A percentage is null where the mean size is within the margin. Agreement between methods doesn't show that they're right.", "quantities": [{"quantity": "the threshold at 0 K of dissociative attachment, with the electron on what is lost, in eV", "methods_and_checks": ["A threshold is the least energy that an electron has to bring for the parts at rest, with no barrier or resonance calculated, and a negative one means that the step gives out energy. Single points in PySCF, in a triple-zeta basis with diffuse functions (quadruple zeta for CCSD(T)), on ωB97X-D3(BJ) structures, with a shared spin–orbit shift and, unless the value is vertical, zero-point energy. A member may never have been made. Each ion has the lowest form that any start reached. Other isomers weren't searched for, and may lie lower. Thresholds of attachment aren't checked against measurements."], "members": [{"member": "e⁻ + TaCl4 → TaCl3 + Cl⁻", "note": "The methods disagree on the spin of TaCl3: the triplet is lower in PBE0-D3(BJ), by up to 0.03 eV. The relaxed TaCl3 is taken as the singlet in every method. In ωB97M-V, TaCl3 is a mixture of spins (⟨S²⟩ is 0.43, against 0.00 for a pure singlet), and no energy is corrected for that.", "ωB97M-V": 0.68, "PBE0-D3(BJ)": 0.89, "r²SCAN-D4": 0.87, "B2GP-PLYP-D3(BJ)": 0.88, "CCSD(T)": 0.74}, {"member": "e⁻ + TaCl3Br → TaCl2Br + Cl⁻", "note": "The methods disagree on the spin of TaCl2Br: the singlet is lower in ωB97M-V, by up to 0.04 eV. The relaxed TaCl2Br is taken as the triplet in every method.", "ωB97M-V": 0.86, "PBE0-D3(BJ)": 0.94, "r²SCAN-D4": 0.98, "B2GP-PLYP-D3(BJ)": 1.02, "CCSD(T)": 0.88}, {"member": "e⁻ + TaCl2Br2 → TaClBr2 + Cl⁻", "note": "The methods disagree on the spin of TaClBr2: the singlet is lower in ωB97M-V, by up to 0.02 eV. The relaxed TaClBr2 is taken as the triplet in every method.", "ωB97M-V": 0.86, "PBE0-D3(BJ)": 0.94, "r²SCAN-D4": 0.98, "B2GP-PLYP-D3(BJ)": 1.04, "CCSD(T)": 0.89}, {"member": "e⁻ + TaClBr3 → TaBr3 + Cl⁻", "note": "The singlet of TaBr3 lies too close to its triplet to be sure of its spin.", "ωB97M-V": 0.88, "PBE0-D3(BJ)": 0.96, "r²SCAN-D4": 0.99, "B2GP-PLYP-D3(BJ)": 1.07, "CCSD(T)": 0.91}], "agreement": {"margin": 0.05, "all methods": {"on_each_member's_sign": {"agree": 4, "disagree": 0}, "on_each_pair's_order": {"agree": 1, "disagree": 0, "too_close_to_tell": 5}}, "PBE0-D3(BJ) against ωB97M-V": {"on_each_member's_sign": {"agree": 4, "disagree": 0}, "on_each_pair's_order": {"agree": 1, "disagree": 0, "too_close_to_tell": 5}, "mean_difference": 0.112, "mean_absolute_difference_as_percent_of_the_mean_size": 13.7, "mean_absolute_difference_in_changes_between_members_as_percent_of_their_mean_size": 65.0}, "r²SCAN-D4 against ωB97M-V": {"on_each_member's_sign": {"agree": 4, "disagree": 0}, "on_each_pair's_order": {"agree": 3, "disagree": 0, "too_close_to_tell": 3}, "mean_difference": 0.135, "mean_absolute_difference_as_percent_of_the_mean_size": 16.5, "mean_absolute_difference_in_changes_between_members_as_percent_of_their_mean_size": 40.0}, "B2GP-PLYP-D3(BJ) against ωB97M-V": {"on_each_member's_sign": {"agree": 4, "disagree": 0}, "on_each_pair's_order": {"agree": 3, "disagree": 0, "too_close_to_tell": 3}, "mean_difference": 0.183, "mean_absolute_difference_as_percent_of_the_mean_size": 22.3, "mean_absolute_difference_in_changes_between_members_as_percent_of_their_mean_size": 21.7}, "CCSD(T) against ωB97M-V": {"on_each_member's_sign": {"agree": 4, "disagree": 0}, "on_each_pair's_order": {"agree": 3, "disagree": 0, "too_close_to_tell": 3}, "mean_difference": 0.035, "mean_absolute_difference_as_percent_of_the_mean_size": 4.3, "mean_absolute_difference_in_changes_between_members_as_percent_of_their_mean_size": 20.0}}}, {"quantity": "the threshold at 0 K of dissociative ionisation, in eV", "methods_and_checks": ["A threshold is the least energy that an electron has to bring for the parts at rest, with no barrier or resonance calculated, and a negative one means that the step gives out energy. Single points in PySCF, in a triple-zeta basis with diffuse functions (quadruple zeta for CCSD(T)), on ωB97X-D3(BJ) structures, with a shared spin–orbit shift and, unless the value is vertical, zero-point energy. A member may never have been made. Each ion has the lowest form that any start reached. Other isomers weren't searched for, and may lie lower. The check that follows covers only the members that are marked as within it. On 16 measured thresholds of dissociative ionisation (of halomethanes, three hydrides and three carbonyls), ωB97M-V is off by a mean of 0.25 eV (2.1%), which passes the limit of 3% that was set beforehand, as do its trends."], "members": [{"member": "e⁻ + TaCl4 → TaCl3⁺ + Cl + 2 e⁻", "ωB97M-V": 11.96, "PBE0-D3(BJ)": 11.92, "r²SCAN-D4": 11.92, "B2GP-PLYP-D3(BJ)": 11.89, "CCSD(T)": 11.85}, {"member": "e⁻ + TaCl3Br → TaCl2Br⁺ + Cl + 2 e⁻", "ωB97M-V": 11.91, "PBE0-D3(BJ)": 11.85, "r²SCAN-D4": 11.85, "B2GP-PLYP-D3(BJ)": 11.82, "CCSD(T)": 11.78}, {"member": "e⁻ + TaCl2Br2 → TaClBr2⁺ + Cl + 2 e⁻", "ωB97M-V": 11.85, "PBE0-D3(BJ)": 11.78, "r²SCAN-D4": 11.77, "B2GP-PLYP-D3(BJ)": 11.74, "CCSD(T)": 11.71}], "agreement": {"margin": 0.05, "all methods": {"on_each_member's_sign": {"agree": 3, "disagree": 0}, "on_each_pair's_order": {"agree": 2, "disagree": 0, "too_close_to_tell": 1}}, "PBE0-D3(BJ) against ωB97M-V": {"on_each_member's_sign": {"agree": 3, "disagree": 0}, "on_each_pair's_order": {"agree": 2, "disagree": 0, "too_close_to_tell": 1}, "mean_difference": -0.0567, "mean_absolute_difference_as_percent_of_the_mean_size": 0.5, "mean_absolute_difference_in_changes_between_members_as_percent_of_their_mean_size": 27.3}, "r²SCAN-D4 against ωB97M-V": {"on_each_member's_sign": {"agree": 3, "disagree": 0}, "on_each_pair's_order": {"agree": 2, "disagree": 0, "too_close_to_tell": 1}, "mean_difference": -0.06, "mean_absolute_difference_as_percent_of_the_mean_size": 0.5, "mean_absolute_difference_in_changes_between_members_as_percent_of_their_mean_size": 36.4}, "B2GP-PLYP-D3(BJ) against ωB97M-V": {"on_each_member's_sign": {"agree": 3, "disagree": 0}, "on_each_pair's_order": {"agree": 2, "disagree": 0, "too_close_to_tell": 1}, "mean_difference": -0.09, "mean_absolute_difference_as_percent_of_the_mean_size": 0.8, "mean_absolute_difference_in_changes_between_members_as_percent_of_their_mean_size": 36.4}, "CCSD(T) against ωB97M-V": {"on_each_member's_sign": {"agree": 3, "disagree": 0}, "on_each_pair's_order": {"agree": 2, "disagree": 0, "too_close_to_tell": 1}, "mean_difference": -0.127, "mean_absolute_difference_as_percent_of_the_mean_size": 1.1, "mean_absolute_difference_in_changes_between_members_as_percent_of_their_mean_size": 27.3}}}, {"quantity": "the threshold at 0 K of dissociative attachment, with the electron on what remains, in eV", "methods_and_checks": ["A threshold is the least energy that an electron has to bring for the parts at rest, with no barrier or resonance calculated, and a negative one means that the step gives out energy. Single points in PySCF, in a triple-zeta basis with diffuse functions (quadruple zeta for CCSD(T)), on ωB97X-D3(BJ) structures, with a shared spin–orbit shift and, unless the value is vertical, zero-point energy. A member may never have been made. Each ion has the lowest form that any start reached. Other isomers weren't searched for, and may lie lower. Thresholds of attachment aren't checked against measurements."], "members": [{"member": "e⁻ + TaCl4 → TaCl3⁻ + Cl", "note": "The doublet of TaCl3⁻ lies too close to its quartet to be sure of its spin.", "ωB97M-V": 3.0, "PBE0-D3(BJ)": 2.99, "r²SCAN-D4": 3.15, "B2GP-PLYP-D3(BJ)": 3.15, "CCSD(T)": 2.96}, {"member": "e⁻ + TaCl3Br → TaCl2Br⁻ + Cl", "ωB97M-V": 2.92, "PBE0-D3(BJ)": 2.92, "r²SCAN-D4": 3.08, "B2GP-PLYP-D3(BJ)": 3.09, "CCSD(T)": 2.88}, {"member": "e⁻ + TaCl2Br2 → TaClBr2⁻ + Cl", "ωB97M-V": 2.84, "PBE0-D3(BJ)": 2.86, "r²SCAN-D4": 3.01, "B2GP-PLYP-D3(BJ)": 3.04, "CCSD(T)": 2.8}], "agreement": {"margin": 0.05, "all methods": {"on_each_member's_sign": {"agree": 3, "disagree": 0}, "on_each_pair's_order": {"agree": 2, "disagree": 0, "too_close_to_tell": 1}}, "PBE0-D3(BJ) against ωB97M-V": {"on_each_member's_sign": {"agree": 3, "disagree": 0}, "on_each_pair's_order": {"agree": 3, "disagree": 0}, "mean_difference": 0.00333, "mean_absolute_difference_as_percent_of_the_mean_size": 0.3, "mean_absolute_difference_in_changes_between_members_as_percent_of_their_mean_size": 18.7}, "r²SCAN-D4 against ωB97M-V": {"on_each_member's_sign": {"agree": 3, "disagree": 0}, "on_each_pair's_order": {"agree": 3, "disagree": 0}, "mean_difference": 0.16, "mean_absolute_difference_as_percent_of_the_mean_size": 5.5, "mean_absolute_difference_in_changes_between_members_as_percent_of_their_mean_size": 12.5}, "B2GP-PLYP-D3(BJ) against ωB97M-V": {"on_each_member's_sign": {"agree": 3, "disagree": 0}, "on_each_pair's_order": {"agree": 2, "disagree": 0, "too_close_to_tell": 1}, "mean_difference": 0.173, "mean_absolute_difference_as_percent_of_the_mean_size": 5.9, "mean_absolute_difference_in_changes_between_members_as_percent_of_their_mean_size": 31.3}, "CCSD(T) against ωB97M-V": {"on_each_member's_sign": {"agree": 3, "disagree": 0}, "on_each_pair's_order": {"agree": 3, "disagree": 0}, "mean_difference": -0.04, "mean_absolute_difference_as_percent_of_the_mean_size": 1.4, "mean_absolute_difference_in_changes_between_members_as_percent_of_their_mean_size": 0.0}}}]}